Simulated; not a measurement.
{"formula": "Li2AgAl2", "space_group": "R-3m", "property": "optical response and colour of a metal", "method": {"name": "r²SCAN", "program": "dft", "known_error": "In our tests on 21 metals, its reflectance near 633 nm missed the measured one by 4 percentage points in the median, but by 19 to 28 in copper, TiN and AuAl₂, and in an earlier test by 38 in VN."}, "notes": ["The spectrum is that of independent particles, without local fields or spin–orbit coupling. The free electrons' damping isn't calculated, but taken as 0.1 eV. The transitions between bands are smeared by 0.1 eV, and their lifetimes, which would smooth peaks and dips, are left out.", "A reflectance is a flat surface's at normal incidence, and the colour is that of its mirror reflection in daylight. They and ε are means over polarisations. The film is free-standing and has that mean ε, and the sunlight is AM1.5G. The sphere is far smaller than the wavelength, and a value for a range is a mean over photon energy. The dip is the lowest clear local minimum from 390 to 750 nm, and its place is only rough.", "r²SCAN puts the filled d bands of Ag too high, so any transitions from them begin too low, in a true metal by some tenths of an eV.", "The lowest plasmon is taken as the first energy at which ε₁ rises through zero with an ε₂ under 2, or under 5 if that zero is sharp. The strongest peak of energy loss can lie far higher. Over 8 eV ε₁ often grazes zero, so the plasmon can be many eV wide, and another zero could have counted. Its energy hasn't been tested against measurement."], "values": {"unscreened_plasma_energy_of_free_electrons_eV": 6.42, "least_unscreened_plasma_energy_over_polarisations_eV": 5.73, "polarisation_of_plasmon_and_onset": "across c", "lowest_plasmon_eV": 13.92, "interband_onset_eV": null, "reflectance_percent": {"450 nm": 56, "550 nm": 57, "633 nm": 55, "650 nm": 54}, "permittivity_at_633_nm": {"ε1": 5.0, "ε2": 26}, "dip_in_reflectance": {"wavelength_nm": 420, "reflectance_percent": 53}, "interband_ε2": {"0.5 eV": 9.5, "0.75 eV": 4.2, "1 eV": 4.8, "1.25 eV": 6.9, "1.5 eV": 10, "2 eV": 25, "3 eV": 17, "5 eV": 3.5}, "colour_CIELAB": {"L*": 80, "a*": -2, "b*": 1, "C*": 2}, "sunlight_absorbed_by_an_opaque_piece_percent": 40, "daylight_through_a_10_nm_film_percent": 18, "width_of_hyperbolic_range_eV": 0.0, "absorption_of_a_small_sphere_in_water_um2_per_um3": {"400 to 700 nm": 13, "700 to 1350 nm": 8.1}, "mean_interband_ε2_from_800_to_2500_nm": 6.3}, "structure": {"cell": {"a": 4.389, "c": 13.662}, "sites": [["Li", "6c", 0, 0, 0.1961], ["Ag", "3a", 0, 0, 0], ["Al", "6c", 0, 0, 0.3966]], "relaxed_in": "r²SCAN", "starting_structure": "a calculated one from the Alexandria database"}, "ground_state": {"method": "r²SCAN", "program": "dft", "energy_above_hull_meV_per_atom": 0, "magnetic_order": "none"}, "notes_on_the_results": {"notes": ["The free electrons' plasma energy is 6.42 eV (6.7 across c and 5.7 along c). The plasmon is given for light polarised across c, where the crystal conducts best. That polarisation's ε₁ first rises through zero at 1.41 eV, but with an ε₂ of 11 that is too damped to count as a plasmon. The lowest zero that is sharp, or has little loss, is the plasmon at 13.92 eV.", "Up to 8 eV, the mean ε₂ of the transitions between bands has local peaks of 25 at 2.0 eV and 19 at 3.3 eV. For light polarised across c, the ε₂ of the transitions between bands is already over 1 at 0.3 eV, the lowest energy that is looked at, so no onset is given. A clear window, in which it stays under 1 just above the plasmon, is looked for only where the plasmon lies under 5 eV.", "At 633 nm, depending on the polarisation, it reflects 56% across c and 53% along c, a contrast of 2 points by the unrounded values.", "Between 0.5 and 5 eV, a small sphere of it in water absorbs with its most prominent peak at 1.29 eV, where its cross-section for each volume is 14 μm² per μm³ and ε is −5.5 + 9.7i for the polarisation that absorbs most. By 5 eV that cross-section has risen further, to 99. The sphere's plasmon needs ε₁ near −3.5 and a small ε₂.", "From 2.10 eV to 2.47 eV, ε₁ is negative for one polarisation and positive for another, and that is the widest of several such stretches. But to count as hyperbolic it has to be larger in size than ε₂ in both, and no such range is 0.05 eV wide. Within that stretch it comes nearest at 2.27 eV, where ε is −2.9 + 23i across c and 2.9 + 24i along c."]}, "run_times": {"this_property": ["r²SCAN single point with independent-particle optics (5 atoms, 800 k-points, 40 bands, k·p interpolation between the k-points): 43 s on 4 vCPUs (Intel Xeon Platinum 8488C)."]}}